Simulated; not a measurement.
{"formula": "LaY2Al", "space_group": "Amm2", "property": "orbital make-up of the electronic states", "method": {"name": "r²SCAN, with Löwdin's projections of the states", "program": "our DFT code", "known_error": "In our tests on 61 crystals, our DFT code and VASP agreed within 0.05 eV on a centre and 1 point on a share nine times in ten, but another choice of orbitals often changes a share by 10 to 60% of itself, and typically moves a centre by 0.1 eV, or by 0.3 for an early metal's d and 0.7 for a metal's p."}, "notes": ["Our DFT code projects the states on free atoms' orbitals, made orthogonal by Löwdin's method, and our own script averages over energy, so counts and shares are approximate.", "A shell's centre is the mean energy of the middle 80% of its filled states, over all its element's atoms, and its marks are the means around their 10% and 90% points. Its count includes its share of the bonds, so a formally empty shell has one too.", "Energies are from the Fermi level, and states are counted down to −12 eV, or −17 for La 5d, Y 4d and Al 3p. A shell may have gaps between its marks, so its centre is a mean and needn't be a level. Weight in a distant band can pull a mark far out, and the centre too.", "Densities of states are of both spins, and are converged to about 5%, except beside narrow peaks and in dips. Those at the Fermi level are averaged over about 0.1 eV, so beside a steep edge they take in its tail.", "The rest of the states lies in shells that aren't named, such as most elements' outer s, or in no orbital, as between the atoms. Most metals' empty p shells aren't projected on, so their neighbours' counts and shares take in part of that weight.", "The d shells of La and Y are wide enough to take in part of the neighbours' states, so their weight in the filled states and at the Fermi level can be too high.", "The f shell of La is empty in the free atom, so its count is mixed in from other states, and its weight in the filled states and at the Fermi level depends much on the projection."], "caution": "The crystal's structure or ground state is in some doubt; see the notes after the results.", "values": {"filled_shells": {"La 5d": {"electrons_per_atom": 2.6, "centre_eV": -1.36, "lower_mark_eV": -3.6, "upper_mark_eV": -0.2}, "La 4f": {"electrons_per_atom": 0.1, "centre_eV": -0.86, "lower_mark_eV": -2.2, "upper_mark_eV": -0.1}, "Y 4d": {"electrons_per_atom": 2.0, "centre_eV": -1.19, "lower_mark_eV": -3.5, "upper_mark_eV": -0.2}, "Al 3p": {"electrons_per_atom": 2.3, "centre_eV": -1.61, "lower_mark_eV": -2.8, "upper_mark_eV": -0.7}}, "states_at_the_fermi_level_per_eV_per_atom": 1.05, "mean_states_per_eV_per_atom_in_ranges_from_the_fermi_level": {"−1.5 to 0 eV": 1.03, "−0.3 to 0 eV": 0.96, "0 to 0.3 eV": 1.08, "0 to 1.5 eV": 1.07}, "shares_at_the_fermi_level_percent": {"Y 4d": 55, "La 5d": 26, "Al 3p": 7, "La 4f": 3, "the rest": 9}, "states_at_the_fermi_level_per_eV_per_atom_of_its_element": {"La 5d": 1.1, "La 4f": 0.14, "Y 4d": 1.15, "Al 3p": 0.28}}, "structure": {"cell": {"a": 5.372, "b": 6.942, "c": 12.246}, "sites": [["La", "4d", 0, 0.2198, 0], ["Y", "2a", 0, 0, 0.2405], ["Y", "2b", 0.5, 0, 0.5934], ["Y", "4e", 0.5, 0.2352, 0.8316], ["Al", "2a", 0, 0, 0.7471], ["Al", "2b", 0.5, 0, 0.0948]], "relaxed_in": "r²SCAN", "starting_structure": "a calculated one from the Alexandria database"}, "ground_state": {"method": "r²SCAN", "program": "our DFT code", "energy_above_hull_meV_per_atom": 53, "magnetic_order": "ferromagnetic", "kind_of_order_is_decided_in_this_method": false}, "notes_on_the_results": {"notes": ["Within 1.5 eV of the Fermi level the density of states, per eV and atom and averaged over about 0.1 eV, is highest (1.69) at the upper end of that range. Within 1.5 eV of the Fermi level it is lowest (0.69) at +1.00 eV.", "The remaining notes are on the crystal's structure and ground state.", "Another structure of this formula, one from Alexandria in space group P4/mmm, lies 8 meV per atom below the crystal.", "The magnetic order is undecided, since the lowest states are too close to rank with confidence. DFT often gives a metal weak moments that the real one lacks, so this one's may not be real."]}, "run_times": {"this_property": ["Our DFT code, r²SCAN single point with density of states (8 atoms, 252 k-points, 1,452-point k-mesh for the density of states, spin-polarised): 82 s on 16 vCPUs (AMD EPYC)."]}}